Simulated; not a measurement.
{"formula": "Ag3NbCl8", "space_group": "C222", "property": "relaxed structure and formation energy", "method": {"name": "r²SCAN+rVV10", "program": "dft"}, "notes": ["A learned potential took the relaxation's first steps, and DFT finished it. No distortion of lower symmetry was looked for, except any that an order of spins or orbitals brings, so the crystal may be unstable against one.", "The hull is built from a list of measured and predicted phases of these elements, in the same method. Most of those were relaxed by a learned potential and then loosely by DFT, which in a few left the potential's cell as it was.", "In our tests the cohesive energies of 22 transition metals missed by 0.4 eV per atom on average, and a compound carries its elements' errors in proportion.", "A label such as Ag1 counts that element's sites, in the structure's order.", "The formation energy is relative to fcc Ag, bcc Nb and Cl₂ molecules.", "Our list of phases has no other structure of this formula, so none was compared.", "r²SCAN+rVV10 puts Cu's and Ag's filled d levels too high, so such a compound's gap is typically 1 to 2 eV too narrow, and can close."], "values": {"formation_energy_eV_per_atom": -1.069, "energy_above_hull_meV_per_atom": 57, "cohesive_energy_eV_per_atom": 3.3, "band_gap_eV": 1.24, "gap_is_direct": true, "least_direct_gap_eV": 1.24, "density_g_per_cm3": 3.81, "volume_Å3_per_atom": 25.41, "magnetic_order": "none", "dimensions_of_bonding": 3, "is_polar": false, "nearest_neighbours_Å": {"Nb–Cl": 2.33, "Ag–Cl": 2.44}, "neighbours": {"Ag1": "6 Cl (2 at 2.44 and 4 at 3.08 Å, the nearest two 180° apart)", "Ag2": "4 Cl (2 at 2.52 and 2 at 2.60 Å) [AgCl₄ tetrahedron, angles 102 to 122°]", "Nb": "6 Cl (2 at 2.33 and 4 at 2.40 Å) [NbCl₆ octahedron]", "Cl1": "3 Ag (1 at 2.44 and 2 at 2.52 Å)", "Cl2": "1 Nb at 2.33 Å", "Cl3": "1 Nb at 2.40 Å and 2 Ag at 2.60 and 3.08 Å"}, "shortest_distances_of_other_pairs_Å": {"Ag–Ag": 3.24}, "lowest_mixture_of_other_formulas": [{"formula": "AgCl", "space_group": "Fm-3m", "share_of_atoms": 0.5, "formation_energy_eV_per_atom": -0.673, "structure_is_from": "the Materials Project"}, {"formula": "NbCl5", "space_group": "C2/m", "share_of_atoms": 0.5, "formation_energy_eV_per_atom": -1.579, "structure_is_from": "the Materials Project"}], "energy_above_that_mixture_meV_per_atom": 57}, "structure": {"cell": {"a": 8.708, "b": 8.251, "c": 8.487}, "sites": [["Ag", "2a", 0, 0, 0], ["Ag", "4k", 0.25, 0.25, 0.8562], ["Nb", "2d", 0, 0, 0.5], ["Cl", "4g", 0, 0.2952, 0], ["Cl", "4h", 0, 0.2819, 0.5], ["Cl", "8l", 0.1955, 0.014, 0.3017]], "relaxed_in": "r²SCAN+rVV10", "before_relaxation": {"source": "a calculated one from the Alexandria database", "space_group": "C222", "cell": {"a": 8.755, "b": 8.781, "c": 9.017}, "sites": [["Ag", "2a", 0, 0, 0], ["Ag", "4k", 0.25, 0.25, 0.8448], ["Nb", "2d", 0, 0, 0.5], ["Cl", "4g", 0, 0.275, 0], ["Cl", "4h", 0, 0.2663, 0.5], ["Cl", "8l", 0.1955, 0.0005, 0.3104]]}}, "notes_on_the_results": {"notes": ["Through its 6 Cl, Ag1 shares edges with 4 Ag and 2 Nb. Through its 4 Cl, Ag2 shares edges with 2 Ag, and corners with 2 Ag (Ag–Cl–Ag 163°) and 2 Nb. Through its 6 Cl, Nb shares edges with 2 Ag, and corners with 4 Ag.", "No lower state came from starting with parallel or opposed spins.", "The band gap is direct, at the zone-boundary point k = (0.5, 0.5, 0.5). The valence bands are as high at a point near k = (0.17, 0.5, 0.5), to within 0.01 eV. Here k is in the reciprocal axes of the conventional cell."], "on_the_method": {"known_error": "On compounds with a large volume per atom in our tests, it missed measured formation enthalpies by 0.06 eV per atom and volumes by 1.7% on average. Its competing phases and elements may have used any of our builds. Put on one zero, their energies agreed within 0.13 meV per atom in nine of ten, but about one magnetic run in fifty ended in another state."}}, "run_times": {"relaxation_and_ground_state": ["The learned potential PET-MAD, first guess at the structure, which DFT may not use (12 atoms): 13 s on 4 vCPUs (Intel Xeon).", "r²SCAN+rVV10 single point, 5 runs (12 atoms): from 8 s (32 k-points, light settings) to 30 s (144 k-points) on 4 vCPUs (Intel Xeon), summing to 94 s.", "r²SCAN+rVV10 relaxation (12 atoms, 32 k-points, 7 steps): 35 s on 4 vCPUs (Intel Xeon).", "r²SCAN+rVV10 single point with band energies, 2 runs (12 atoms, 32 k-points): 12 s (bands at 60 k-points) and 15 s (bands at 45 k-points) on 16 vCPUs (Intel Xeon).", "r²SCAN+rVV10 single point with band energies (12 atoms, 32 k-points, bands at 20 k-points): 12 s on 4 vCPUs (Intel Xeon).", "Together these used 17 vCPU-minutes."]}}